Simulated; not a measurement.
{"film": "amorphous In–Sn oxide (In:Sn = 5:1)", "defect": "an oxygen vacancy", "series": "Oxygen vacancies in amorphous In–Sn oxide (In:Sn = 5:1), from site to site", "method": "Plane-wave PAW DFT in our DFT code, at the one k-point (¼, ¼, ¼) and at the film's own fixed lattice. r²SCAN found the structures, with the middle of a smooth cutoff at 330 eV in the searches and then at 540 eV. HSE06, DD-PBE0 and HISS are single points at those structures, at 510 eV. DD-PBE0 has 1/ε∞ = 0.242 of exact exchange, by the film's calculated ε∞, and HISS is a double range-separated hybrid. An even number of electrons was relaxed without spin, and then tested for a lower magnetic state in r²SCAN, but in the hybrids only at saddles with a narrow gap. \"HSE06, relaxed\" is no single point, but has each structure converged again in HSE06. At each charge DFT relaxed starting structures about the site, and for a full shell that stayed there a learned potential proposed more. The lowest form at the site was taken, which needn't be the lowest in the cell. Where hops were searched, it then settled, step by step, into any lower minimum that it reaches with its electrons kept, either over less than 0.2 eV or, if that minimum is no hop away, by a way no higher than its lowest hop. Values are for the settled form unless they say otherwise. A vacancy lies at that O site of the perfect film which is left over when all O are matched to those by the least movement, so it can move while trapped electrons stay on some of the same metals. An ionised one often settles at another site, and its main level then includes that move. Annealing, which wasn't done, would let an ionised one find lower sites and the glass close up further about it, and so raise its levels. Where no other start held two electrons, some moved metals or an O by 1 to 3 Å to make room for them, and how fast such a form arises is unknown. A formation energy has the Fermi level at the conduction edge, counts O from ½O₂ and H from ½H₂ at rest, and has Kumagai and Oba's correction for a charge's images. A level (q/q′) is the Fermi level at which those charges tie. Levels are counted from the same method's conduction edge in the perfect cell, with its atoms at rest, so a negative one is in the gap and a positive one in the band. That edge is at Γ, from a 2×2×2 mesh. Electrons that spread over more than a quarter of the atoms are the band's, and give no value. Atoms' shares and charges, lengths and harmonic wavenumbers are r²SCAN's. A free energy adds the ideal gas and three modes for each atom that comes or goes, and no other change in the film's vibrations or edges. To see whether the glass itself had relaxed, each full shell's form was undone, with any missing O put back in the best of up to 25 holes. A form one hop away wasn't, and may include such a gain. It's the end of one of the lowest few hops, and others may end lower. A metal counts as bonded to O and to H within 2.65 and 2.45 Å for In and 2.6 and 2.35 Å for Sn. A bond to O is broken or made if it passes that by 0.15 Å on both sides. Coordinates are in Å from the O, the vacant site, the H or the middle of two H.", "film's_making": "The film is modelled by 6 cubic and periodic cells of 155 atoms, with no surface and no hydrogen of their own. They're fully oxidised (In at +3, Sn at +4), so no cation dopes them, and they have no carriers. A learned potential cooled each from a melt, at 30 K/ps from 1,900 to 700 K, at no pressure. Its cations began mixed at random, and cells so small can't show whether they would separate. 3 more of this film's cells were dropped for beginning to crystallise. r²SCAN relaxed the cells to zero pressure, though a cube keeps a shear stress, mostly of 1 to 2 GPa, and aged them: it put a vacancy (neutral, and +2) or a proton at each O, or a hydride beside each metal atom, relaxed, undid that and relaxed again, and kept forms that were over 0.04 eV lower with no O–O or metal–metal bond. A wider search can still find lower ones. A sputtered or ALD film isn't made so, and its structure may differ.", "known_errors": "A random sample of defects was repeated, across some tens of amorphous oxides of In or Sn with various other cations. At the same structures, 34 r²SCAN levels differed in VASP by 0.03 eV, and 70 formation energies by 0.05 (root mean squares; 2 and 4% of the gap). From each method's conduction edge, 136 levels lay on average 0.53 eV higher in r²SCAN than in the RPA with G₀W₀'s edge, and 0.38 higher in HSE06 (20 and 14% of G₀W₀'s gap). DD-PBE0's and HISS's differed from the RPA's by 2 and 4% of it (root mean squares), though their gaps are 19 and 23% wider. None of those was a one-electron level, or that of a hydroxyl's own search. The following tests are of the same methods in amorphous In–Ga–Zn oxides, and not in this film. At 34 sites r²SCAN's search was repeated with twice the effort and another seed. Of their 60 forms, 49 kept their energy within 0.05 eV. Seven came out lower, by up to 0.4 eV (about 30% of r²SCAN's gap), and four higher, by up to 0.75. Forms in five compositions were relaxed again in cells eight times as large, in r²SCAN at the lower cutoff and with no new search. Some bare vacancies then gave their electrons to the band, and fell by 0.4 to 1.5 eV (30% of r²SCAN's gap or more), so the small cell can hold forms that a film wouldn't. They were all three neutral ones whose filled level lay within 0.3 eV of the conduction edge, three of 13 from there to 0.7, and seven of nine at +1 within 0.6, but none of 13 deeper forms. With electrons kept at the defect, 39 levels moved by 0.05 eV (root mean square; 4% of that gap), and 81 formation energies by 0.06, but 20 others, in which more than five atoms move over 0.5 Å, by 0.18 (15%). Where the ionised vacancy barely stays at its site, how far it settles depends on the search. ", "lab_check": "Nothing that this method gives for defects in this film has been checked against measurements. Against six measured amorphous oxides with Sn or Mg, HSE06's gaps were on average 31% too narrow, and HISS's and DD-PBE0's 12 and 15% off (root mean squares). What follows is of the same method in oxides of In, Ga and Zn alone. We found no measured thermodynamic level or formation energy of this defect in an amorphous film, so those and their trends with composition are unchecked. In crystalline ZnO, each method makes the vacancy deep, with no stable +1 charge, as is observed. Its filled level's depth there was 32% (1.0 eV) less than its absorption peak's energy in HSE06, which misses our bar of 0.8 eV, and 9 to 11% less in DD-PBE0 and HISS. With no bar set, 53 neutral vacancies' filled levels in amorphous InGaZnO₄ were compared with the mean optical depths of states in two sorts of transistor, which were put down to vacancies only by comparison with DFT. On average HSE06's were 17 and 31% too shallow, DD-PBE0's 36 and 13% too deep, and HISS's within 15%. HSE06's gap of amorphous InGaZnO₄ is 21% under measured ones, and DD-PBE0's and HISS's are 8 to 9% over.", "cell": {"atoms": "In50 Sn10 O95", "side_Å": 12.67, "film's_density_g/cm³": 6.92}, "site": "cell 4, site 110 (In3Sn), an O that was chosen at random, apart from its cell's others", "that_O_in_the_perfect_film": {"its_metals_(and_how_many_O_each_has)": "In at 2.09 Å (6 O), Sn at 2.14 Å (6 O), In at 2.22 Å (5 O), In at 2.29 Å (6 O)", "Bader_charge_e": -1.29, "electron's_potential_energy_over_the_mean_at_O_eV": -0.16, "atoms_within_3.5_Å_xyz": "O 0.00 0.00 0.00; In 1.35 -0.34 -1.55; Sn 0.81 -1.40 1.40; In -2.19 -0.36 0.16; In 0.13 2.28 -0.06; O -1.07 -0.86 2.18; O -2.01 1.76 -0.27; O 2.32 1.53 -0.53; O 2.45 -1.41 -0.01; O 0.10 -2.94 0.20; O -0.32 -0.26 -2.93; O 1.98 0.01 2.34; O 0.21 2.22 2.20; O 0.07 2.34 -2.29; O -2.40 -2.10 -1.04"}, "cell's_gap_eV": {"r²SCAN": 1.12, "HSE06": 2.09, "DD-PBE0": 2.71, "HISS": 3.06, "HSE06, relaxed": 2.17}, "calculated_static_permittivity_in_the_correction": 17.0, "charges": [{"charge": "+2", "starting_structures": "27, of which 5 went to another place or bonding", "has_settled_at_another_O_site": {"its_metals_(and_how_many_O_each_has)": "In at 2.17 Å (5 O), In at 2.21 Å (6 O), In at 2.27 Å (6 O), In at 2.39 Å (6 O)", "Bader_charge_e": -1.28, "electron's_potential_energy_over_the_mean_at_O_eV": 0.11}, "from_the_chosen_site_Å": 2.68, "film's_change": {"furthest_move": "O by 2.56 Å", "move_over_0.5_Å": "18 O, 1 Sn and 7 In", "bonds_broken": "16 In–O and 1 Sn–O", "bonds_made": "15 In–O and 2 Sn–O"}, "atoms_within_3.5_Å_xyz": "In -0.52 -2.41 0.29; O 1.49 -1.96 0.55; O 2.22 -0.02 -1.44; O -2.48 0.85 -0.49; O -1.08 -1.69 -1.81; In 0.32 -0.43 -2.69; O -0.12 1.57 -2.26; O -0.95 0.21 2.72; O -2.35 -1.51 0.78; In 2.83 0.87 0.28; Sn -1.60 2.45 -1.23; In -2.79 0.56 1.70; O -0.51 3.37 0.21", "formation_energy_eV": {"r²SCAN": 1.39, "HSE06": 1.23, "DD-PBE0": 1.8, "HISS": 2.1, "HSE06, relaxed": 1.32}, "of_which_the_images'_correction_in_r²SCAN_eV": 0.25, "formation_energy_at_the_chosen_site,_before_it_settles_eV": {"r²SCAN": 1.8, "HSE06": 1.52, "DD-PBE0": 2.09, "HISS": 2.25}}, {"charge": "+1", "starting_structures": "3, of which 3 gave electrons to the conduction band", "no_form": "r²SCAN found none here, and the hybrids weren't tried."}, {"charge": "0", "starting_structures": "76, of which 57 gave electrons to the conduction band and 4 went to another place or bonding", "trapped_electrons": {"of_the_highest_filled_level": "Sn with 3 O has 28% (and gains 1.07 e)"}, "film's_change": {"furthest_move": "Sn by 1.75 Å", "move_over_0.5_Å": "2 Sn, 11 O and 8 In", "bonds_broken": "9 In–O and 4 Sn–O", "bonds_made": "11 In–O"}, "atoms_within_3.5_Å_xyz": "O -1.24 0.96 -0.29; In 1.36 -0.27 -1.67; O -0.80 -0.80 1.96; Sn 1.02 -1.47 1.44; In 0.24 2.50 -0.11; In -2.45 -0.82 0.44; O 2.14 1.52 -0.58; O 2.39 -1.24 -0.13; O -0.35 -0.23 -2.88; O 2.05 0.13 2.14; O 0.46 -3.05 0.13; O 0.29 2.33 2.11; In -1.95 1.40 -2.24; O -2.30 -2.12 -1.21; O -0.05 2.49 -2.43", "trapped_electrons'_Kohn–Sham_level_eV": {"r²SCAN": -0.47, "HSE06": -0.98, "DD-PBE0": -1.57, "HISS": -1.49, "HSE06, relaxed": -1.07}, "formation_energy_eV": {"r²SCAN": 5.82, "HSE06": 5.44, "DD-PBE0": 5.45, "HISS": 5.91, "HSE06, relaxed": 5.44}}], "level_(+2/0)_from_the_conduction_edge_eV": {"r²SCAN": 2.21, "HSE06": 2.11, "DD-PBE0": 1.83, "HISS": 1.91, "HSE06, relaxed": 2.06}, "stable_charge_at_the_conduction_edge,_before_any_hop": {"r²SCAN": "+2", "HSE06": "+2", "DD-PBE0": "+2", "HISS": "+2", "HSE06, relaxed": "+2"}, "those_methods_agree_on_it": true, "levels_with_every_charge_at_the_chosen_site_eV": {"(+2/0)": {"r²SCAN": 2.01, "HSE06": 1.96, "DD-PBE0": 1.68, "HISS": 1.83}}, "notes": ["At charge 0, r²SCAN's search found a way under 0.2 eV high on which it gives electrons to the conduction band.", "At charge 0, the first starts gave no form, so further ones moved metals or an O by 1 to 3 Å, and how fast this one arises is unknown.", "At charge 0, a start in which the vacancy went to another site lay 3.0 eV lower in the search."], "note_on_the_runs": "A run of rough relaxations has up to four, with the time of all and the steps of the longest.", "run_times": ["rough r²SCAN relaxations of a search, in our DFT code, 60 runs (154 to 155 atoms): 88 to 2,071 s each on 4 vCPUs (AMD EPYC, AMD EPYC 9755, Intel Xeon).", "relaxations with a learned potential, and not DFT, 2 runs (154 atoms): 5 to 7 s each on one shared H100.", "r²SCAN relaxation and single point, in our DFT code, 6 runs (154 to 155 atoms): 172 to 523 s each on 8 vCPUs (AMD EPYC, AMD EPYC 9755, Intel Xeon).", "single points in HSE06, DD-PBE0, HISS, with the search for lower states, in our DFT code, 4 runs (154 to 155 atoms): 35 to 45 s each on one H100.", "HSE06 relaxation and single point, in our DFT code, 4 runs (154 to 155 atoms): 22 to 30 s each on one H100.", "the molecule O₂ in each method, in our DFT code (2 atoms): 290 s on 8 vCPUs (AMD EPYC).", "r²SCAN force constants by finite differences, in our DFT code (155 atoms): 142 s on 8 vCPUs (AMD EPYC).", "single points in r²SCAN, HSE06, DD-PBE0, HISS, with the search for lower states, in our DFT code (155 atoms): 104 s on one H100.", "single points in HSE06, with the search for lower states, in our DFT code (155 atoms): 36 s on one H100."]}